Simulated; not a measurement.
{"material": "amorphous SiO₂/largely crystalline HfO₂ with an oxide layer of In", "family": "dipole layers between amorphous silica and largely crystalline hafnia", "design": {"dopant": "In", "codopant": null, "share": 50}, "added_cations_1e14_per_cm2": {"In": 7.26}, "method": "Learned potentials made this structure. NEP89 quenched the two films, and PET-MAD relaxed them, and then, with every mass set to 25 u, melted the middle of the stack at 5000 K, held it at 3200 K for 4.5 ps, cooled it to 1400 K in 9 ps and then to 100 K, and relaxed it. r²SCAN at 500 eV (PAW, Γ point, dipole correction) then relaxed it for up to 12 steps, towards 0.12 eV/Å. Atoms tagged 0 stayed where the potentials put them, and those tagged 2 moved as one body. The undoped stacks' and crystalline oxides' values were calculated beforehand in the DFT code, with the same PAW files. A threshold shift is the vacuum step of a blank, which is the same stack with a layer of HfO₂, less this stack's.", "check_against_measurements": "This method missed its check: for six elements, differences between mean shifts were 0.32 V off, where 0.25 was allowed and predicting no change gives 0.44. That supports a large change's direction, and not its size. The other quantities are unchecked. No measured shift was compared for In.", "limits": "There is no silicon channel, gate metal or fixed charge, and the layer was put at the interface by hand. The potentials have no explicit long-range electrostatics. PET-MAD's energies favour large dipoles more than r²SCAN's do, so it probably exaggerates differences between layers. The slab's free faces can set its gap. The melt's height is fixed by an assumed volume for each oxide, which the added thickness mostly repeats.", "note": "This is one small glass. Its step scatters from glass to glass by 0.6 to 1.2 V, depending on the layer, so only the mean of many is a prediction. A state's shares are as the DFT code divides it among the atoms, and another division would give other shares.", "zero_of_the_shifts": "The blank only adds HfO₂ to HfO₂, which should shift nothing, yet its vacuum step lies 0.26 ± 0.05 V from that of the stack with no layer, for an unknown cause. So the zero of these shifts is unsure by about that much, and those from the blank were mostly more negative than the measured ones. This layer's mean shift is negative from the blank and positive from the stack with no layer, so the calculation doesn't show which way it moves a threshold.", "threshold_shift_of_all_cells_V": {"mean": -0.026, "standard_error": 0.066, "cells": 124, "mean_from_the_stack_with_no_layer": 0.25}, "r2SCAN": {"vacuum_step_hafnia_less_silica_eV": -2.881, "slab_gap_eV": 2.58, "highest_filled_state_shares": {"Si": 0.02, "O": 0.95, "Hf": 0.0, "In": 0.02}, "lowest_empty_state_shares": {"Si": 0.03, "O": 0.54, "Hf": 0.08, "In": 0.36}, "threshold_shift_V": 1.187, "largest_force_left_eV_per_angstrom": 0.096, "dopants": {"In": {"effective_coordination_number": 4.76, "oxygen_bond_angstrom": 2.136, "share_of_its_oxygens_on_Si": 0.5, "share_of_its_oxygens_on_Hf": 0.59}}, "Si_O_Si_bridges": 38, "oxygens_on_one_Si": 20, "O_O_bonds": 0}, "structure_from_the_learned_potentials": {"cell_angstrom": [10.5, 10.5, 29.0], "elements": "Si O O O O O Si O O O O O Si Si O Si O O O Si O O O Si O Si Si Si O O Si Si O Si Si Si O O O Si Si O Si O O Si O O O O O Si O Si O O O O Si O Si O Si O O O O O O O O O O O O O O O Hf Hf O O O O O Hf Hf Hf Hf O O O O O O O Hf O Hf Hf O Hf O Hf Hf O O O O O Hf O O O O O O Hf O O O Hf O O Hf Hf O Hf O O Hf O Hf Hf O Hf O O O O O O Hf Hf O O O O In O In O O O O O In In In O In In In O", "tags": "11011111001111111000010010000111011000100000100000101010101000101110011111122212122121211121221121222221222111211212211212111112221221221112221111111111111111111111", "positions_angstrom": [[9.279, 2.828, 11.444], [1.396, 6.492, 16.369], [5.498, 1.942, 7.794], [4.837, 10.288, 17.108], [7.755, 2.476, 11.871], [3.279, 8.2, 9.77], [2.495, 6.862, 9.38], [3.473, 6.484, 17.915], [8.62, 5.064, 6.694], [3.021, 6.167, 8.0], [2.178, 2.586, 13.485], [4.864, 7.758, 11.856], [5.906, 8.724, 11.026], [6.539, 2.464, 12.951], [3.682, 5.06, 12.978], [10.306, 6.847, 16.165], [6.944, 5.491, 11.357], [2.45, 4.68, 5.791], [6.457, 4.384, 8.023], [3.416, 8.642, 6.255], [3.221, 0.674, 7.434], [8.335, 5.879, 9.18], [1.993, 8.897, 7.051], [6.089, 3.212, 6.972], [6.793, 7.138, 14.147], [8.752, 9.887, 7.316], [2.376, 6.126, 6.485], [6.188, 8.374, 7.806], [5.011, 3.895, 5.968], [3.802, 1.648, 9.914], [2.384, 5.68, 12.207], [4.376, 0.928, 11.251], [9.232, 0.253, 6.017], [8.435, 5.735, 10.804], [3.007, 6.384, 16.323], [0.744, 7.982, 7.578], [3.233, 3.182, 7.787], [9.786, 8.64, 7.489], [0.969, 7.412, 9.086], [7.53, 5.58, 7.81], [8.826, 3.444, 6.595], [0.48, 1.343, 7.634], [0.002, 1.269, 6.074], [3.533, 9.895, 5.225], [2.552, 5.763, 10.59], [3.462, 3.5, 6.187], [7.404, 2.807, 6.124], [4.726, 8.61, 7.188], [8.807, 0.345, 8.635], [3.287, 2.171, 5.28], [5.901, 9.254, 19.594], [3.953, 1.818, 8.336], [10.251, 2.495, 12.78], [2.821, 0.724, 5.828], [1.087, 4.768, 12.53], [9.991, 2.781, 5.668], [7.075, 8.962, 12.188], [9.069, 2.975, 8.137], [7.276, 8.71, 13.793], [6.768, 6.92, 7.388], [9.789, 1.638, 8.694], [0.836, 6.633, 6.647], [0.827, 3.539, 13.503], [7.237, 9.408, 7.142], [5.289, 10.206, 10.806], [9.995, 1.908, 10.291], [9.33, 4.361, 11.052], [3.229, 7.18, 5.574], [1.272, 0.677, 5.313], [9.21, 6.958, 11.478], [3.437, 4.837, 15.874], [6.3, 8.362, 9.475], [2.499, 0.014, 18.236], [7.905, 0.513, 16.876], [0.809, 9.478, 12.142], [10.055, 5.356, 23.726], [1.998, 5.362, 23.765], [7.566, 3.614, 21.957], [1.257, 10.458, 19.815], [0.85, 0.107, 23.346], [10.257, 1.64, 16.524], [10.092, 3.606, 21.769], [1.999, 8.856, 23.765], [7.633, 3.25, 17.895], [4.8, 5.368, 23.707], [8.985, 1.742, 18.248], [3.43, 8.861, 22.231], [7.541, 5.199, 17.844], [0.972, 3.186, 16.725], [3.148, 0.257, 12.079], [4.801, 1.868, 23.709], [10.137, 0.251, 18.884], [10.092, 7.108, 21.769], [4.841, 7.113, 21.749], [4.312, 1.056, 14.678], [5.822, 4.795, 19.122], [8.683, 5.364, 22.253], [10.009, 8.245, 17.038], [8.683, 1.864, 22.253], [0.85, 7.109, 23.348], [7.568, 7.116, 21.958], [6.091, 0.116, 23.341], [4.8, 8.865, 23.705], [4.518, 4.158, 17.624], [0.852, 3.608, 23.348], [2.312, 0.108, 21.947], [4.84, 3.611, 21.753], [5.868, 3.781, 13.689], [8.301, 5.851, 19.745], [3.083, 5.244, 20.247], [6.093, 3.615, 23.34], [9.441, 5.874, 17.212], [3.84, 7.521, 15.555], [7.24, 5.366, 23.77], [2.519, 3.781, 18.152], [2.315, 3.611, 21.951], [10.055, 8.864, 23.725], [3.972, 3.055, 14.612], [1.999, 1.857, 20.252], [2.002, 1.857, 23.765], [8.503, 8.499, 20.077], [6.093, 7.116, 23.338], [4.887, 1.924, 19.23], [6.99, 7.334, 17.91], [2.439, 7.035, 19.593], [6.746, 7.581, 19.867], [1.954, 7.151, 12.759], [3.432, 1.861, 22.233], [7.243, 1.867, 23.775], [7.564, 0.117, 21.959], [1.494, 3.786, 19.849], [7.24, 8.867, 23.771], [3.431, 5.363, 22.233], [4.461, 10.478, 19.079], [2.312, 7.111, 21.946], [8.682, 8.867, 22.252], [8.202, 1.918, 20.158], [5.17, 2.751, 16.369], [0.75, 5.861, 19.433], [4.839, 0.114, 21.752], [10.06, 1.858, 23.722], [10.091, 0.104, 21.766], [9.785, 7.245, 19.056], [6.145, 0.833, 15.817], [6.352, 9.402, 14.993], [5.955, 5.384, 16.604], [9.922, 6.8, 14.655], [0.431, 3.978, 14.983], [2.91, 0.214, 16.158], [5.184, 1.986, 12.146], [2.808, 8.716, 11.667], [7.006, 1.502, 14.155], [2.533, 2.276, 16.031], [0.862, 8.388, 19.588], [8.817, 9.183, 14.137], [3.28, 8.926, 20.136], [5.853, 7.502, 16.078], [5.637, 5.872, 12.805], [6.44, 3.001, 20.015], [10.491, 3.205, 18.59], [10.289, 7.834, 12.92], [9.682, 10.109, 15.945], [1.354, 0.631, 13.18], [1.188, 10.185, 15.061]]}, "structure_after_r2SCAN": {"cell_angstrom": [10.5, 10.5, 29.0], "elements": "Si O O O O O Si O O O O O Si Si O Si O O O Si O O O Si O Si Si Si O O Si Si O Si Si Si O O O Si Si O Si O O Si O O O O O Si O Si O O O O Si O Si O Si O O O O O O O O O O O O O O O Hf Hf O O O O O Hf Hf Hf Hf O O O O O O O Hf O Hf Hf O Hf O Hf Hf O O O O O Hf O O O O O O Hf O O O Hf O O Hf Hf O Hf O O Hf O Hf Hf O Hf O O O O O O Hf Hf O O O O In O In O O O O O In In In O In In In O", "tags": "11011111001111111000010010000111011000100000100000101010101000101110011111122212122121211121221121222221222111211212211212111112221221221112221111111111111111111111", "positions_angstrom": [[9.356, 2.912, 11.338], [1.571, 6.658, 16.067], [5.498, 1.942, 7.794], [5.058, 10.242, 16.842], [7.811, 2.577, 11.679], [3.376, 8.295, 9.693], [2.576, 6.957, 9.334], [3.659, 6.562, 17.574], [8.62, 5.064, 6.694], [3.021, 6.167, 8.0], [2.282, 2.673, 13.223], [5.013, 7.925, 11.845], [6.051, 8.862, 10.976], [6.666, 2.623, 12.818], [3.824, 5.108, 12.866], [10.461, 6.902, 15.865], [7.066, 5.537, 11.318], [2.45, 4.68, 5.791], [6.457, 4.384, 8.023], [3.416, 8.642, 6.255], [3.221, 0.674, 7.434], [8.392, 5.917, 9.121], [1.993, 8.897, 7.051], [6.089, 3.212, 6.972], [7.008, 7.264, 14.011], [8.752, 9.887, 7.316], [2.376, 6.126, 6.485], [6.188, 8.374, 7.806], [5.011, 3.895, 5.968], [3.825, 1.686, 9.922], [2.532, 5.764, 12.113], [4.482, 1.027, 11.242], [9.232, 0.253, 6.017], [8.536, 5.802, 10.726], [3.169, 6.502, 15.977], [0.744, 7.982, 7.578], [3.233, 3.182, 7.787], [9.786, 8.64, 7.489], [1.031, 7.462, 9.096], [7.53, 5.58, 7.81], [8.826, 3.444, 6.595], [0.48, 1.343, 7.634], [0.002, 1.269, 6.074], [3.533, 9.895, 5.225], [2.762, 5.871, 10.527], [3.462, 3.5, 6.187], [7.404, 2.807, 6.124], [4.726, 8.61, 7.188], [8.807, 0.345, 8.635], [3.287, 2.171, 5.28], [6.04, 9.167, 19.306], [3.953, 1.818, 8.336], [10.312, 2.594, 12.686], [2.821, 0.724, 5.828], [1.213, 4.859, 12.316], [9.991, 2.781, 5.668], [7.3, 9.053, 12.029], [9.069, 2.975, 8.137], [7.497, 8.816, 13.625], [6.768, 6.92, 7.388], [9.789, 1.638, 8.694], [0.836, 6.633, 6.647], [0.946, 3.641, 13.291], [7.237, 9.408, 7.142], [5.488, 10.377, 10.804], [10.08, 1.926, 10.264], [9.453, 4.442, 10.967], [3.229, 7.18, 5.574], [1.272, 0.677, 5.313], [9.308, 7.052, 11.33], [3.551, 4.938, 15.572], [6.338, 8.417, 9.451], [2.701, 0.053, 17.918], [8.071, 0.582, 16.647], [0.943, 9.564, 11.91], [10.231, 5.381, 23.368], [2.174, 5.387, 23.407], [7.742, 3.639, 21.599], [1.42, 10.498, 19.452], [1.026, 0.132, 22.988], [10.391, 1.75, 16.171], [10.268, 3.631, 21.41], [2.175, 8.88, 23.407], [7.77, 3.309, 17.579], [4.976, 5.393, 23.349], [9.161, 1.813, 17.93], [3.606, 8.886, 21.872], [7.726, 5.266, 17.452], [1.151, 3.25, 16.434], [3.306, 0.305, 12.089], [4.977, 1.892, 23.35], [10.339, 0.282, 18.45], [10.268, 7.133, 21.411], [5.017, 7.138, 21.39], [4.517, 1.128, 14.481], [6.018, 4.928, 18.812], [8.859, 5.389, 21.895], [10.137, 8.278, 16.758], [8.859, 1.889, 21.894], [1.026, 7.134, 22.989], [7.744, 7.141, 21.599], [6.267, 0.141, 22.982], [4.976, 8.89, 23.346], [4.661, 4.357, 17.313], [1.028, 3.632, 22.989], [2.488, 0.133, 21.589], [5.016, 3.636, 21.394], [6.046, 3.938, 13.583], [8.485, 5.861, 19.404], [3.282, 5.29, 19.887], [6.269, 3.64, 22.982], [9.642, 5.884, 16.894], [4.021, 7.638, 15.231], [7.416, 5.391, 23.412], [2.687, 3.837, 17.837], [2.491, 3.636, 21.592], [10.231, 8.889, 23.366], [4.107, 3.13, 14.322], [2.156, 1.89, 19.916], [2.178, 1.882, 23.407], [8.66, 8.514, 19.758], [6.269, 7.14, 22.979], [5.128, 1.863, 19.015], [7.226, 7.382, 17.603], [2.589, 7.073, 19.258], [6.909, 7.514, 19.564], [2.108, 7.225, 12.699], [3.608, 1.885, 21.875], [7.419, 1.892, 23.417], [7.74, 0.142, 21.6], [1.661, 3.829, 19.522], [7.416, 8.892, 23.413], [3.607, 5.388, 21.874], [4.661, 10.459, 18.805], [2.488, 7.136, 21.588], [8.858, 8.891, 21.893], [8.4, 1.959, 19.822], [5.282, 2.872, 16.155], [0.922, 5.898, 19.111], [5.015, 0.139, 21.394], [10.236, 1.883, 23.363], [10.267, 0.129, 21.408], [9.945, 7.298, 18.736], [6.311, 0.97, 15.625], [6.552, 9.556, 14.762], [6.096, 5.524, 16.288], [10.046, 6.824, 14.368], [0.605, 4.138, 14.767], [3.11, 0.25, 15.853], [5.216, 2.17, 12.13], [2.972, 8.789, 11.609], [7.185, 1.66, 13.994], [2.676, 2.314, 15.723], [1.021, 8.433, 19.265], [9.036, 9.286, 13.954], [3.434, 8.942, 19.794], [5.997, 7.729, 15.878], [5.774, 6.012, 12.739], [6.64, 3.082, 19.633], [10.658, 3.261, 18.29], [10.446, 7.932, 12.699], [9.885, 10.182, 15.746], [1.402, 0.729, 12.956], [1.356, 10.225, 14.817]]}, "run_times": ["melt and quench of 2 cells with the learned potential PET-MAD, 64 runs (164 atoms): 2,241 to 4,167 s each on 4 vCPUs (AMD EPYC, Intel Xeon).", "r²SCAN relaxation, 127 runs (164 atoms): 98 to 1,196 s each on 16 vCPUs (AMD EPYC, Intel Xeon).", "HSE06 single point, 4 runs (164 atoms): 420 to 508 s each on 16 vCPUs (AMD EPYC)."]}